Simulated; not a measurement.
{"formula": "B", "space_group": "R-3m", "property": "spin–orbit splittings at the band edges", "method": {"name": "r²SCAN with spin–orbit coupling", "program": "dft", "known_error": "In our tests on 11 semiconductors with no atom heavier than tellurium, r²SCAN's split-off energies were typically 5% under the measured ones (in Carrier and Wei, arXiv:cond-mat/0403409), while its gaps are usually too narrow, and its spin splittings have had only one test against measurement (Sakano et al., arXiv:1205.3005)."}, "notes": ["The bands, and so the gap, were made self-consistent with spin–orbit coupling, with no atom moved.", "The crystal has an inversion, which with time reversal keeps every level twofold, so no band's spins are split.", "Coordinates of k are in the reciprocal axes of the conventional cell.", "The remaining notes are on the crystal's structure and ground state.", "The gap in r²SCAN is typically 20 to 30% too narrow, by our tests."], "caution": "The crystal's structure or ground state is in some doubt; see the notes after the results.", "structure": {"cell": {"a": 4.899, "c": 12.514}, "sites": [["B", "18h", 0.1185, 0.8815, 0.3914], ["B", "18h", 0.1371, 0.8629, 0.1424]], "relaxed_in": "r²SCAN", "starting_structure": "a measured one from the Crystallography Open Database"}, "values": {"r²SCAN_gap_without_the_coupling_eV": 1.61, "r²SCAN_gap_with_the_coupling_eV": 1.6, "valence_top_at": "zone-boundary point k = (0, 0, 1.5)", "conduction_bottom_at": "near k = (0, 0.58, 0.38)", "valence_spin_splitting_meV": 0, "valence_spin_splitting_coefficient_α_eV_Å": 0, "conduction_spin_splitting_meV": 0, "conduction_spin_splitting_coefficient_α_eV_Å": 0}, "measured": ["Measured on B (phase not stated): band gap 1.56 eV (indirect, extrapolated to 0 K, optical absorption).", "Measured on B (phase not stated): band gap 1.5 eV (0 K).", "Measured on B (phase not stated): band gap 1.55 eV (298 K)."], "ground_state": {"method": "r²SCAN", "program": "dft", "energy_above_hull_meV_per_atom": 0, "magnetic_order": "none"}, "notes_on_the_results": {"notes": ["Without the coupling, neither edge is a threefold level that lies clear of the other bands, so no split-off energy is given.", "The remaining notes are on the crystal's structure and ground state.", "Learned potentials relaxed some other structures of this formula and put them higher, and DFT didn't calculate them, so one may still be lower."]}, "run_times": {"this_property": ["r²SCAN+SOC single point with band energies (12 atoms, 5×5×5 k-mesh, with a search for the band edges): 16 s on 16 vCPUs (AMD EPYC)."]}}